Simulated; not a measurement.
{"formula": "Y4Hf3O12", "space_group": "P-1", "property": "point defect", "of": {"defect": "Nb on Hf's site", "site": ["Hf", "2i", 0.4911, 0.9929, 0.7467]}, "method": {"name": "r²SCAN supercell at one k-point, searched from several starting structures in PBEsol, relaxed in VASP, given its energies by single points in our DFT code, corrected for its size, and set against HSE06's band edges", "program": "VASP 6.6.1 for the supercells' structures, with our DFT code for their energies, our DFT code for the band edges and the permittivity, and pydefect 0.10.1 for the correction", "known_error": "Twenty donors' levels were 0.15 eV from measured ones on average, but the seven deeper than 0.1 eV were 0.4 off and the worst 1.4; formation energies were 0.5 eV off for Schottky and Frenkel pairs, nearly all in halides, and a like calculation of neutral oxygen vacancies was 0.8 eV off. All those tests but the oxygen vacancies' had VASP's energies for the supercells, and not our DFT code's. The cells weren't relaxed again in our DFT code, which would usually change the energies only slightly. A capture's relaxation and emission peak are more sensitive to that."}, "notes": ["Where Nb has a partly filled d or f shell, its levels are less sure, since r²SCAN misplaces such a shell.", "The remaining notes are on the crystal's structure and ground state.", "The gap in r²SCAN is typically 20 to 30% too narrow, by our tests."], "caution": "Some of these results are doubtful; see the notes after them.", "structure": {"cell": {"a": 6.336, "b": 6.432, "c": 12.714, "alpha": 99.26, "beta": 99.21, "gamma": 99.31}, "sites": [["Y", "2i", 0.1139, 0.1332, 0.4016], ["Y", "2i", 0.1909, 0.3888, 0.6822], ["Y", "2i", 0.2045, 0.3902, 0.1815], ["Y", "2i", 0.358, 0.6951, 0.9483], ["Hf", "2i", 0.1073, 0.1426, 0.9055], ["Hf", "2i", 0.3525, 0.6708, 0.4476], ["Hf", "2i", 0.4911, 0.9929, 0.7467], ["O", "2i", 0.0647, 0.8337, 0.9622], ["O", "2i", 0.0698, 0.4129, 0.8426], ["O", "2i", 0.0916, 0.8182, 0.4615], ["O", "2i", 0.0952, 0.4338, 0.343], ["O", "2i", 0.1796, 0.0545, 0.7165], ["O", "2i", 0.1851, 0.0328, 0.2039], ["O", "2i", 0.3132, 0.402, 0.028], ["O", "2i", 0.3287, 0.423, 0.534], ["O", "2i", 0.4223, 0.076, 0.9046], ["O", "2i", 0.4263, 0.7005, 0.2944], ["O", "2i", 0.4273, 0.6835, 0.7783], ["O", "2i", 0.476, 0.1161, 0.4106]], "relaxed_in": "r²SCAN", "starting_structure": "a guess, made by putting other elements into another crystal's structure, and relaxing or resizing it with learned potentials"}, "values": {"host_band_gap_eV": 6.12, "stable_charges": [1, 0, -1, -2, -3], "transition_levels": [{"charges": "+1/0", "above_valence_band_eV": 4.21, "below_conduction_band_eV": 1.91}, {"charges": "0/-1", "above_valence_band_eV": 5.0, "below_conduction_band_eV": 1.12}, {"charges": "-1/-2", "above_valence_band_eV": 5.34, "below_conduction_band_eV": 0.77}, {"charges": "-2/-3", "above_valence_band_eV": 5.36, "below_conduction_band_eV": 0.76}], "formation_energy_with_fermi_level_at_valence_band_top_eV": {"+1": -3.6, "0": 0.6, "-1": 5.6, "-2": 10.94, "-3": 16.3}, "formation_energy_with_fermi_level_in_mid_gap_eV": -0.54, "growth_for_these_energies": {"favours_the_defect": "most", "chemical_potentials_from_elements_at_0_K_eV": {"Nb": -0.21, "Hf": -2.86}, "in_equilibrium_with": ["solid Y₁₁Nb₃O₂₄ (structure by analogy)", "solid YNb₃O₆ from our own calculations", "solid YNbO₄ from the Materials Project"]}, "unpaired_electrons": {"+1": 0, "0": 1, "-1": 2, "-2": 1, "-3": 2}, "capture_of_a_carrier": {"charge_before": 0, "captures": "hole", "zero_phonon_line_eV": 4.21, "relaxation_energy_eV": 1.08, "mean_phonon_energy_meV": 71, "huang_rhys_factor": 15.1, "classical_barrier_to_nonradiative_capture_eV": 2.27, "emission_peak_if_radiative_eV": 3.13, "emission_width_at_300_K_eV": 0.69}}, "ground_state": {"method": "r²SCAN", "program": "our DFT code", "energy_above_hull_meV_per_atom": 10, "magnetic_order": "none"}, "notes_on_the_results": {"notes": ["Charges from +1 to −3 were calculated, in a supercell of 114 atoms whose images lie 9.7 Å apart. There, at one mean-value k-point, away from Γ, VASP relaxed 23 defect structures with PBEsol, and then, with r²SCAN, the best at each charge that the defect held. A relaxation stops, often at its first step in the second functional, once it is predicted to gain under 4 meV more in the first or 8 meV in the second, and that gain is counted. One that runs out of steps may have up to 50 meV left. The size correction (after Kumagai and Oba) uses a static permittivity of 17 to 21 by axis. Of three sites it is on the one that is lowest at a charge of +1, by 0.12 and 0.20 eV in PBEsol. Its other charges were started only there, and on another site its levels may differ.", "Aligned by the mean electrostatic potential, HSE06's valence-band top lies 0.73 eV below r²SCAN's, and its conduction-band bottom 0.34 eV above r²SCAN's, whose gap is 5.05 eV with the supercell's settings. These values leave out spin–orbit coupling, which hardly changes the ground state's gap. Unless it is said below, a deep level stays put while those edges move, so its depth changes by that edge's shift.", "The formation energies and levels are from single points in our DFT code with r²SCAN, at the same k-point, on the structures that VASP relaxed: the perfect cell's and the defect's at charges of +1, 0, −1, −2 and −3. The elements' energies are our DFT code's too, as the chemical potentials are. The structures, the spins, the orbitals that decide which states count and the relaxation that follows a capture are VASP's. So are r²SCAN's own gap and band edges above, and the energy by which the perfect crystal traps a carrier, which therefore compares only roughly with the energies here.", "At a charge of +1, it has 6 O at 1.98 to 2.09 Å, where Hf had 6 O at 2.06 to 2.13 Å. At a charge of 0, with one unpaired electron and 89% of the atoms' spin on one Nb, it has 6 O at 2.01 to 2.16 Å, where Hf had 6 O at 2.06 to 2.13 Å. At a charge of −1, with two unpaired electrons and 88% of the atoms' spin on one Nb, it has 6 O at 2.13 to 2.23 Å, where Hf had 6 O at 2.06 to 2.13 Å. At a charge of −2, with one unpaired electron and 83% of the atoms' spin on one Nb, it has 6 O at 2.12 to 2.33 Å, where Hf had 6 O at 2.06 to 2.13 Å, and lies 0.3 Å off the site. At a charge of −3, with two unpaired electrons and 84% of the atoms' spin on one Nb, it has 6 O at 2.19 to 2.38 Å, where Hf had 6 O at 2.06 to 2.13 Å, and lies 0.4 Å off the site.", "At a charge of 0 the defect can capture a hole from the valence-band top, which frees 4.21 eV. The atoms then move, by 1.9 amu^½ Å in mass-weighted distance, and give 1.08 eV to phonons, so the emission peaks at 3.13 eV. Of that relaxation, 0.33 eV is the correction for the cell's size, mostly for the ions' polarisation beyond it. The motion and its forces are only those within the cell. By the forces that set off that motion, the phonons' mean energy is 71 meV, and so the Huang–Rhys factor is 15. That makes the band 0.65 eV wide at half its height in the cold, and 0.69 eV at 300 K. The two states' parabolas cross 2.3 eV up, which is the classical barrier to capture without light. Any error in HSE06's gap passes into these energies. Stiff modes rule the phonons' mean energy, so the Huang–Rhys factor is a lower bound. This isn't the light of a transition within Nb's own d or f shells, which wasn't calculated. The hole is taken from its band's edge, though by this method it first traps itself in this crystal, by 0.72 eV, which would lower the zero-phonon line by as much. In our tests in GaN, this method's emission peaks were 0.15 to 0.9 eV too low.", "O₂ is taken as no richer than at 1000 K and 1 bar, and all else is at 0 K. With the Fermi level less than 3.60 eV above the valence-band top, or less than 0.69 eV below the conduction-band bottom, its energy is below zero, so it would form until it had pushed the Fermi level back.", "By this method, the last electron at a charge of −2 and −3 is bound hardly more deeply, if at all, than one that traps itself in the perfect crystal, which gains 0.70 eV with its self-interaction avoided. So it may belong or pass to the host, and those charges may not be stable. The charge −2 is stable by only 0.01 eV, which is within this method's error, so it may not be stable at all. Each charge's spin was chosen at a k-point that splits degenerate levels, and in PBEsol unless another came close there, so a higher one may be the true one. Only the nearest neighbours are listed, so longer bonds may be left out. HSE06 often makes so wide a gap too narrow, by a few tenths of an eV or, in the widest, by over 2 eV, so levels may lie further from one edge or both than is given, and one just inside the true gap may be missed. The edges' error also passes into the formation energies of charged states, and of those with a shallow or localised carrier.", "The remaining notes are on the crystal's structure and ground state.", "The crystal lies 10 meV per atom above another structure of this formula, one from our own calculations in space group P-1 too but with its atoms arranged differently."]}, "run_times": {"this_property": ["Our DFT code, r²SCAN single point (38 atoms, 24 k-points): 10 s on 16 vCPUs (AMD EPYC).", "Our DFT code, HSE06 single point with band energies (38 atoms, 12 k-points, bands at 6 k-points): 7.8 min on 16 vCPUs (AMD EPYC).", "Our DFT code, r²SCAN single point with band energies (38 atoms, 50 k-points, bands at 4 k-points): 20 s on 16 vCPUs (Intel Xeon).", "Our DFT code, r²SCAN DFPT Γ-point phonons, permittivity and Born charges with their ground state (38 atoms, 24 k-points, further k-points of its own for the field's response): 3.6 min on 16 vCPUs (AMD EPYC).", "pydefect, finite-size charge corrections, 26 runs: 2 to 3 s each on 4 vCPUs (AMD EPYC), summing to 61 s.", "Our DFT code, r²SCAN single point, 6 runs (114 atoms, 1 k-point): from 69 s to 13 min (spin-polarised, charged cell) on 4 vCPUs (Intel Xeon), summing to 27 min.", "Its runs, timed or not, include those on the perfect crystal, and any on an element, but not those behind its hull of competing phases."]}}